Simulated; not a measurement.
{"formula": "SrIrGe3", "space_group": "I4mm", "property": "phonon-limited electrical resistivity", "method": {"name": "Harmonic phonons and their coupling to the electrons by linear response in PBEsol, with spin–orbit coupling, and then the Boltzmann equation, whose result our own script scales to the converged plasma energy", "program": "dft", "known_error": "In our tests on 16 heavy metals it gave 0.6 to 1.3 times the measured resistivities, and typically 0.85 times."}, "notes": ["The mesh of phonons stands for a supercell 13 Å wide. The electrons' smearing of 0.4 eV, with which the phonons were calculated, can hide a weak charge-density wave. For the sums over the Fermi surface, the phonons and their coupling were interpolated onto a much denser mesh.", "The resistivity that is given without an axis is the inverse of the conductivity's mean over directions, the mean free path is a mean too, and the plasma energy a root mean square.", "In our tests on 19 superconductors, which were without spin–orbit coupling, λ in PBEsol missed the value inferred from experiment by a factor of 1.4 on average.", "It's in PBEsol since we don't run r²SCAN's linear response with spin–orbit coupling."], "caution": "Some of these results are doubtful; see the notes after them.", "structure": {"cell": {"a": 4.48, "c": 10.097}, "sites": [["Sr", "2a", 0, 0, 0], ["Ir", "2a", 0, 0, 0.3499], ["Ge", "2a", 0, 0, 0.5879], ["Ge", "4b", 0, 0.5, 0.2462]], "relaxed_in": "r²SCAN", "starting_structure": "a calculated one from the Materials Project"}, "values": {"resistivity_300K_microohm_cm": 29, "resistivity_by_axis_300K_microohm_cm": {"a": 34, "c": 22}, "resistivity_rise_300K_percent_per_K": 0.36, "resistivity_77K_microohm_cm": 5.0, "resistivity_of_8nm_wire_along_best_of_three_axes_300K_microohm_cm": 34, "current_weighted_mean_free_path_300K_nm": 7.8, "drude_lifetime_300K_fs": 11, "electronic_thermal_conductivity_by_wiedemann_franz_300K_W_per_m_K": 26, "plasma_energy_eV": 3.9, "plasma_energy_by_axis_eV": {"a": 3.6, "c": 4.5}, "root_mean_square_fermi_speed_1e6_m_per_s": 0.59, "states_of_both_spins_at_fermi_level_per_eV_per_atom": 0.33, "electron_phonon_coupling_lambda": 0.4, "transport_electron_phonon_coupling": 0.38, "phonon_energy_below_which_half_of_the_transport_coupling_lies_meV": 14, "phonon_energy_below_which_half_of_the_resistivity_at_77K_lies_meV": 12}, "ground_state": {"method": "r²SCAN", "program": "dft", "energy_above_hull_meV_per_atom": 0, "magnetic_order": "none"}, "notes_on_the_results": {"notes": ["The values aren't for the structure given, but for the one to which it relaxes again in PBEsol without spin–orbit coupling, where its volume is 1.8% smaller.", "In μΩ cm, the resistivity is 1207 times the transport coupling, λ_tr, over the square of the plasma energy in eV, times 0.97 for how fully 300 K excites the phonons, and times 0.98 for the rest: the current favours the states that scatter least, and the bands change within kT of the Fermi level. The rise with temperature and the value at 77 K are by Ziman's formula, which at 77 K lay 10 to 80% above the full Boltzmann equation in our tests.", "The wire is a square one along c, the best of three directions at right angles, whose walls scatter every electron diffusely. Wires in other directions may differ: in our two tests on cubic metals, they gave up to 7% more in NiAl, and about twice as much in ReO₃.", "The mean free path isn't scaled to the converged plasma energy, and its convergence with the mesh for the Fermi surface wasn't checked. With an eighth of the points on the mesh for the Fermi surface, the resistivity comes out within 1%, and the wire's differs by under 1%. The full mesh's density of states is within 3% of the converged one. The phonons' own mesh wasn't refined. At q = (0.5, 0, 0.5) in the reciprocal axes of the cell that is given, where a distortion would double the primitive cell, the phonons are merely interpolated, so an instability there could be missed."]}, "run_times": {"this_property": ["PBEsol single point, 2 runs (5 atoms): 6 s (5×5×5 k-mesh) and 14 s (864 k-points) on 4 vCPUs (Intel Xeon).", "PBEsol relaxation (5 atoms, 400 k-points, 5 steps): 16 s on 4 vCPUs (Intel Xeon).", "PBEsol+SOC DFPT electron–phonon coupling with its ground state, Boltzmann resistivity and Eliashberg equations (5 atoms, 432 k-points, 16-point q-mesh, 8,192-point fine k- and q-mesh): 75 min on 60 vCPUs (Intel Xeon).", "Together these used 75 vCPU-hours."]}}